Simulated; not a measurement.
{"formula": "Cs2HPO4·2H2O", "space_group": "P2_1/c", "property": "effective masses", "method": {"name": "r²SCAN without spin–orbit coupling or phonons, as the bare bands' conductivity masses, averaged over each edge's carriers at 300 K", "program": "The DFT code and BoltzTraP2 26.3.1", "known_error": "We have no test on bands as narrow as its holes', whose masses depend strongly on the functional, and whose real carriers often hop as small polarons, while in our tests the electrons' masses of 12 semiconductors were 8% off HSE06's."}, "notes": ["A carrier's mass is the harmonic mean over directions.", "The distance to the next band is the least at one k-point, among the states within 0.1 eV of the edge.", "A density-of-states mass gives the effective density of states at 300 K, and can lie under the conductivity mass where a band isn't parabolic.", "Values are capped at 50 mₑ. A heavier mass is only rough, and the interpolation's noise can make it far too light.", "Coordinates of k are in the reciprocal axes of the conventional cell.", "The remaining notes are on the crystal's structure and ground state.", "The gap in r²SCAN is typically 20 to 30% too narrow, by our tests."], "caution": "Some of these results are doubtful; see the notes after them.", "structure": {"cell": {"a": 7.55, "b": 14.189, "c": 8.009, "beta": 117.29}, "sites": [["Cs", "4e", 0.241, 0.2318, 0.2452], ["Cs", "4e", 0.2488, 0.5813, 0.7546], ["H", "4e", 0.138, 0.0789, 0.4554], ["H", "4e", 0.1935, 0.0213, 0.8795], ["H", "4e", 0.2728, 0.7352, 0.4812], ["H", "4e", 0.3105, 0.0241, 0.6228], ["H", "4e", 0.3638, 0.0764, 0.049], ["P", "4e", 0.2472, 0.6439, 0.2396], ["O", "4e", 0.0871, 0.5842, 0.2557], ["O", "4e", 0.1557, 0.7143, 0.0769], ["O", "4e", 0.2228, 0.0792, 0.9554], ["O", "4e", 0.2792, 0.0828, 0.5493], ["O", "4e", 0.3596, 0.7041, 0.4314], ["O", "4e", 0.4129, 0.5849, 0.2329]], "relaxed_in": "r²SCAN", "starting_structure": "a measured one from the Crystallography Open Database"}, "values": {"electron_mass_mₑ": 0.47, "electron_masses_by_direction_mₑ": {"at 2° from [10−1]": 0.43, "at 6° from [101]": 0.47, "along b": 0.5}, "electron_density_of_states_mass_mₑ": 0.46, "effective_density_of_conduction_states_at_300_K_per_cm3": 7.9e+18, "conduction_bottom_at": "Γ", "distance_to_the_next_conduction_band_eV": 0.61, "hole_mass_mₑ": "over 50", "hole_masses_by_direction_mₑ": {"at 9° from the normal to the bc plane": 40, "at 9° from c": "over 50", "along b": "over 50"}, "hole_density_of_states_mass_mₑ": 21, "effective_density_of_valence_states_at_300_K_per_cm3": 2.3e+21, "valence_top_at": "near k = (0.4, 0, −0.33)", "distance_to_the_next_valence_band_eV": 0.0}, "ground_state": {"method": "r²SCAN", "program": "dft", "energy_above_hull_meV_per_atom": 0, "magnetic_order": "none"}, "notes_on_the_results": {"notes": ["Holes, whose edge lies at a point near k = (0.4, 0, −0.33): 39.6 mₑ at 9° from the normal to the bc plane, 99 at 9° from c and 140 along b, with a harmonic mean of 70. Their density-of-states mass, with all bands and valleys, is 20.6 mₑ. At the edge's own wavevector, the next band lies 0.01 eV lower. Among the states within 0.1 eV of the edge, that vertical distance falls to zero.", "A check of the slopes at some points suggests that the interpolation makes the holes about 8% too heavy."]}, "run_times": {"this_property": ["r²SCAN single point with band energies, 7 runs (56 atoms, 18 k-points): from 13 s (bands at 1 k-point) to 96 s (bands at 320 k-points) on 16 vCPUs (AMD EPYC), summing to 6.4 min.", "BoltzTraP2, band interpolation and Boltzmann transport (56 atoms, 10 bands, 392 irreducible k-points): 15 s on 4 vCPUs (AMD EPYC).", "Together these used 1.7 vCPU-hours."]}}